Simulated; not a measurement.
{"material": "amorphous SiO₂/largely crystalline HfO₂ with an oxide layer of 50% Bi and 50% Rb", "family": "dipole layers between amorphous silica and largely crystalline hafnia", "design": {"dopant": "Rb", "codopant": "Bi", "share": 50}, "added_cations_1e14_per_cm2": {"Bi": 3.63, "Rb": 3.63}, "method": "Learned potentials made this structure. NEP89 quenched the two films, and PET-MAD relaxed them, and then, with every mass set to 25 u, melted the middle of the stack at 5000 K, held it at 3200 K for 4.5 ps, cooled it to 1400 K in 9 ps and then to 100 K, and relaxed it. r²SCAN at 500 eV (PAW, Γ point, dipole correction) then relaxed it for up to 12 steps, towards 0.12 eV/Å. Atoms tagged 0 stayed where the potentials put them, and those tagged 2 moved as one body. The undoped stacks' and crystalline oxides' values were calculated beforehand in the DFT code, with the same PAW files. A threshold shift is the vacuum step of a blank, which is the same stack with a layer of HfO₂, less this stack's.", "check_against_measurements": "This method missed its check: for six elements, differences between mean shifts were 0.32 V off, where 0.25 was allowed and predicting no change gives 0.44. That supports a large change's direction, and not its size. The other quantities are unchecked. No measured shift was compared for Bi. No measured shift was compared for Rb.", "limits": "There is no silicon channel, gate metal or fixed charge, and the layer was put at the interface by hand. The potentials have no explicit long-range electrostatics. PET-MAD's energies favour large dipoles more than r²SCAN's do, so it probably exaggerates differences between layers. The slab's free faces can set its gap. The melt's height is fixed by an assumed volume for each oxide, which the added thickness mostly repeats.", "note": "This is one small glass. Its step scatters from glass to glass by 0.6 to 1.2 V, depending on the layer, so only the mean of many is a prediction. A state's shares are as the DFT code divides it among the atoms, and another division would give other shares.", "zero_of_the_shifts": "The blank only adds HfO₂ to HfO₂, which should shift nothing, yet its vacuum step lies 0.26 ± 0.05 V from that of the stack with no layer, for an unknown cause. So the zero of these shifts is unsure by about that much, and those from the blank were mostly more negative than the measured ones.", "threshold_shift_of_all_cells_V": {"mean": -1.422, "standard_error": 0.084, "cells": 125, "mean_from_the_stack_with_no_layer": -1.171}, "r2SCAN": {"vacuum_step_hafnia_less_silica_eV": -0.779, "slab_gap_eV": 3.207, "highest_filled_state_shares": {"Si": 0.01, "O": 0.77, "Hf": 0.02, "Rb": 0.0, "Bi": 0.18}, "lowest_empty_state_shares": {"Si": 0.0, "O": 0.43, "Hf": 0.54, "Rb": 0.0, "Bi": 0.03}, "threshold_shift_V": -1.004, "largest_force_left_eV_per_angstrom": 0.087, "dopants": {"Bi": {"effective_coordination_number": 3.26, "oxygen_bond_angstrom": 2.137, "share_of_its_oxygens_on_Si": 0.18, "share_of_its_oxygens_on_Hf": 0.55}, "Rb": {"effective_coordination_number": 5.71, "oxygen_bond_angstrom": 2.977, "share_of_its_oxygens_on_Si": 0.5, "share_of_its_oxygens_on_Hf": 0.46}}, "Si_O_Si_bridges": 46, "oxygens_on_one_Si": 4, "O_O_bonds": 0}, "structure_from_the_learned_potentials": {"cell_angstrom": [10.5, 10.5, 30.0], "elements": "Si Si Si O O Si O Si O O O O O Si O Si O Si O O O Si O O Si O O O O O Si Si Si O Si Si O Si O O O O Si O Si O O O O O Si Si O O O Si Si O O O Si O O Si O O O O O O O O O O Hf O Hf Hf Hf O O Hf O O O O O O Hf Hf O Hf Hf O O Hf Hf O O Hf Hf Hf O O O Hf O Hf O Hf Hf O O O O O Hf O O Hf O O O O O O O O O O Hf O O O O O Hf O O Hf O O O Hf Rb O Bi Rb O Rb O Bi Rb Bi Bi O O O O O", "tags": "0111111110000101010111011111001000110011111001111100000000010000100101112111222211211221122121221212212121112212111211221111212112112221212222211111111111111111", "positions_angstrom": [[6.223, 4.49, 6.732], [6.019, 4.303, 9.821], [8.394, 2.528, 10.689], [3.815, 2.528, 12.571], [8.678, 4.317, 13.398], [1.232, 5.552, 11.015], [1.0, 4.906, 9.53], [9.571, 5.65, 13.36], [2.46, 9.38, 11.114], [4.187, 0.811, 6.081], [7.568, 8.087, 6.183], [6.368, 3.982, 8.26], [7.666, 4.291, 5.984], [4.582, 6.527, 13.516], [9.73, 7.758, 7.664], [4.642, 1.15, 12.198], [4.166, 2.169, 8.275], [7.403, 0.368, 12.33], [9.373, 4.705, 7.918], [8.562, 1.527, 12.004], [4.195, 10.187, 12.746], [3.789, 8.853, 11.837], [4.89, 8.663, 6.536], [8.673, 7.037, 13.434], [7.439, 7.874, 12.846], [5.908, 5.878, 10.055], [7.317, 7.659, 11.237], [6.943, 10.331, 10.878], [3.679, 10.112, 8.375], [10.27, 10.38, 7.392], [7.492, 0.139, 9.4], [9.988, 9.17, 8.406], [6.169, 7.696, 6.992], [6.127, 0.39, 8.557], [6.128, 7.468, 10.161], [3.872, 4.033, 11.826], [9.416, 6.224, 5.634], [9.2, 7.764, 6.129], [9.773, 3.291, 10.306], [10.438, 5.596, 11.949], [3.578, 7.628, 12.857], [10.314, 8.925, 11.384], [1.111, 8.543, 10.635], [8.571, 9.499, 9.083], [10.389, 3.931, 8.931], [3.902, 6.0, 14.841], [8.261, 1.559, 9.392], [7.15, 3.555, 10.73], [1.754, 7.023, 10.68], [7.283, 1.874, 15.306], [9.216, 4.729, 6.288], [3.746, 9.859, 6.755], [6.428, 7.874, 8.615], [5.076, 3.48, 6.126], [2.205, 9.547, 6.214], [0.645, 10.102, 6.058], [0.906, 2.618, 6.389], [0.977, 9.071, 9.026], [0.717, 1.18, 5.586], [2.328, 4.523, 11.708], [3.995, 2.358, 6.655], [5.842, 6.102, 6.694], [2.51, 2.918, 6.263], [4.596, 0.791, 9.038], [4.4, 1.005, 10.594], [0.59, 2.769, 8.009], [10.373, 3.712, 5.712], [4.865, 8.34, 10.717], [10.183, 8.895, 5.363], [4.735, 5.167, 12.579], [7.59, 9.504, 13.19], [4.585, 3.767, 10.391], [9.842, 4.731, 22.814], [6.14, 1.326, 12.77], [4.061, 5.38, 16.754], [4.591, 7.392, 16.982], [1.093, 0.596, 23.108], [6.342, 8.504, 24.204], [2.838, 3.257, 24.207], [6.342, 9.978, 22.815], [4.674, 0.672, 20.995], [9.52, 3.807, 20.719], [6.341, 2.005, 22.622], [0.855, 5.748, 20.918], [4.641, 8.517, 20.999], [4.59, 1.961, 24.58], [1.092, 1.966, 24.58], [9.795, 1.959, 20.029], [6.114, 5.083, 20.195], [9.842, 3.259, 24.207], [2.843, 9.981, 22.821], [9.953, 10.375, 20.214], [6.339, 3.256, 24.206], [0.124, 5.632, 14.588], [1.092, 7.214, 24.58], [9.845, 8.508, 24.209], [3.074, 1.86, 20.338], [2.842, 2.008, 22.621], [4.688, 3.14, 20.119], [4.592, 0.594, 23.106], [4.589, 5.842, 23.1], [6.325, 1.792, 20.276], [6.345, 7.254, 22.618], [4.446, 5.565, 21.108], [8.088, 1.961, 24.578], [0.659, 2.351, 18.461], [8.633, 8.663, 20.531], [2.744, 5.135, 19.827], [8.093, 7.211, 24.573], [1.091, 5.847, 23.104], [6.609, 8.873, 20.798], [1.088, 4.408, 24.633], [4.794, 5.478, 18.707], [2.408, 4.894, 17.858], [2.763, 7.122, 19.617], [4.59, 4.402, 24.628], [9.822, 7.044, 20.244], [9.384, 7.238, 18.303], [9.848, 2.01, 22.623], [2.842, 8.506, 24.207], [3.32, 9.457, 18.964], [6.065, 7.261, 13.557], [8.346, 5.685, 20.975], [6.581, 1.5, 18.398], [8.09, 4.403, 24.629], [0.002, 0.306, 18.391], [9.844, 9.98, 22.82], [7.789, 0.414, 20.953], [10.038, 4.267, 18.943], [6.341, 4.728, 22.815], [2.645, 8.94, 20.694], [7.473, 3.458, 20.409], [4.593, 7.209, 24.573], [2.84, 7.258, 22.62], [9.852, 7.26, 22.621], [8.278, 9.811, 16.661], [8.091, 5.843, 23.102], [1.421, 0.417, 20.972], [2.839, 4.73, 22.818], [8.092, 0.592, 23.107], [4.594, 9.651, 24.632], [8.09, 9.652, 24.632], [1.094, 9.656, 24.637], [4.617, 7.765, 18.88], [0.564, 2.839, 13.836], [5.146, 3.873, 16.308], [7.553, 8.064, 17.391], [1.236, 8.64, 17.166], [8.056, 4.661, 16.44], [1.326, 1.199, 10.268], [6.247, 9.226, 18.829], [6.885, 3.886, 14.85], [4.556, 1.015, 16.621], [8.257, 1.391, 17.077], [10.101, 5.085, 16.689], [2.525, 1.66, 18.472], [0.64, 8.608, 20.302], [0.211, 2.955, 16.628], [6.466, 7.011, 19.78], [1.699, 3.351, 20.262]]}, "structure_after_r2SCAN": {"cell_angstrom": [10.5, 10.5, 30.0], "elements": "Si Si Si O O Si O Si O O O O O Si O Si O Si O O O Si O O Si O O O O O Si Si Si O Si Si O Si O O O O Si O Si O O O O O Si Si O O O Si Si O O O Si O O Si O O O O O O O O O O Hf O Hf Hf Hf O O Hf O O O O O O Hf Hf O Hf Hf O O Hf Hf O O Hf Hf Hf O O O Hf O Hf O Hf Hf O O O O O Hf O O Hf O O O O O O O O O O Hf O O O O O Hf O O Hf O O O Hf Rb O Bi Rb O Rb O Bi Rb Bi Bi O O O O O", "tags": "0111111110000101010111011111001000110011111001111100000000010000100101112111222211211221122121221212212121112212111211221111212112112221212222211111111111111111", "positions_angstrom": [[6.223, 4.49, 6.732], [6.064, 4.315, 9.834], [8.431, 2.53, 10.68], [3.878, 2.54, 12.595], [8.948, 4.366, 13.329], [1.339, 5.568, 10.906], [1.057, 4.889, 9.451], [9.805, 5.713, 13.237], [2.57, 9.363, 11.074], [4.187, 0.811, 6.081], [7.568, 8.087, 6.183], [6.368, 3.982, 8.26], [7.666, 4.291, 5.984], [4.727, 6.6, 13.576], [9.73, 7.758, 7.664], [4.699, 1.162, 12.209], [4.166, 2.169, 8.275], [7.46, 0.378, 12.315], [9.373, 4.705, 7.918], [8.616, 1.53, 11.987], [4.238, 10.202, 12.744], [3.873, 8.848, 11.852], [4.89, 8.663, 6.536], [8.836, 7.056, 13.384], [7.609, 7.888, 12.769], [6.013, 5.884, 10.114], [7.488, 7.707, 11.155], [6.962, 10.368, 10.872], [3.679, 10.112, 8.375], [10.27, 10.38, 7.392], [7.5, 0.155, 9.385], [9.988, 9.17, 8.406], [6.169, 7.696, 6.992], [6.127, 0.39, 8.557], [6.225, 7.476, 10.172], [3.918, 4.059, 11.885], [9.416, 6.224, 5.634], [9.2, 7.764, 6.129], [9.803, 3.3, 10.308], [10.504, 5.712, 11.757], [3.664, 7.633, 12.888], [10.465, 8.936, 11.427], [1.216, 8.533, 10.608], [8.571, 9.499, 9.083], [10.389, 3.931, 8.931], [4.293, 6.326, 15.067], [8.283, 1.569, 9.377], [7.188, 3.546, 10.73], [1.892, 7.028, 10.56], [7.872, 2.352, 15.525], [9.216, 4.729, 6.288], [3.746, 9.859, 6.755], [6.428, 7.874, 8.615], [5.076, 3.48, 6.126], [2.205, 9.547, 6.214], [0.645, 10.102, 6.058], [0.906, 2.618, 6.389], [0.977, 9.071, 9.026], [0.717, 1.18, 5.586], [2.388, 4.542, 11.656], [3.995, 2.358, 6.655], [5.842, 6.102, 6.694], [2.51, 2.918, 6.263], [4.596, 0.791, 9.038], [4.45, 1.033, 10.599], [0.59, 2.769, 8.009], [10.373, 3.712, 5.712], [4.979, 8.338, 10.766], [10.183, 8.895, 5.363], [4.71, 5.155, 12.76], [7.73, 9.517, 13.152], [4.64, 3.818, 10.447], [10.769, 5.584, 22.977], [6.199, 1.308, 12.811], [4.799, 6.036, 17.008], [5.25, 8.084, 17.095], [2.02, 1.449, 23.27], [7.269, 9.357, 24.367], [3.765, 4.11, 24.369], [7.269, 10.831, 22.978], [5.573, 1.502, 21.158], [10.52, 4.702, 20.823], [7.269, 2.858, 22.784], [1.732, 6.561, 21.074], [5.566, 9.318, 21.1], [5.517, 2.814, 24.742], [2.019, 2.819, 24.742], [10.732, 2.822, 20.196], [7.05, 5.946, 20.372], [10.769, 4.112, 24.369], [3.77, 10.834, 22.983], [10.879, 11.25, 20.372], [7.266, 4.109, 24.369], [0.466, 5.73, 14.359], [2.019, 8.067, 24.743], [10.772, 9.362, 24.371], [3.96, 2.726, 20.539], [3.769, 2.861, 22.784], [5.563, 4.011, 20.356], [5.519, 1.447, 23.269], [5.517, 6.695, 23.262], [7.217, 2.689, 20.486], [7.272, 8.107, 22.78], [5.385, 6.453, 21.282], [9.015, 2.814, 24.74], [1.561, 3.214, 18.596], [9.528, 9.515, 20.709], [3.641, 5.963, 20.102], [9.02, 8.064, 24.736], [2.018, 6.7, 23.266], [7.502, 9.754, 20.903], [2.015, 5.261, 24.796], [5.696, 6.288, 18.887], [3.225, 5.585, 18.175], [3.667, 7.936, 19.796], [5.517, 5.255, 24.79], [10.73, 7.93, 20.403], [10.275, 8.112, 18.474], [10.775, 2.863, 22.785], [3.77, 9.359, 24.369], [4.231, 10.259, 19.077], [6.219, 7.281, 13.415], [9.287, 6.539, 21.135], [7.383, 2.284, 18.618], [9.017, 5.256, 24.791], [0.918, 1.162, 18.554], [10.771, 10.834, 22.982], [8.685, 1.281, 21.096], [10.93, 5.087, 19.003], [7.268, 5.581, 22.977], [3.585, 9.789, 20.826], [8.402, 4.32, 20.527], [5.52, 8.062, 24.736], [3.768, 8.111, 22.782], [10.78, 8.113, 22.783], [9.256, 10.611, 16.867], [9.018, 6.696, 23.264], [2.353, 1.264, 21.132], [3.766, 5.583, 22.98], [9.019, 1.445, 23.269], [5.521, 10.504, 24.794], [9.018, 10.506, 24.795], [2.021, 10.509, 24.799], [5.508, 8.525, 18.977], [0.359, 2.596, 14.102], [5.886, 4.499, 16.661], [8.493, 8.864, 17.55], [2.133, 9.414, 17.349], [8.83, 4.982, 16.422], [1.323, 1.2, 10.364], [7.146, 10.021, 18.904], [7.358, 4.32, 15.022], [5.329, 1.554, 16.946], [9.007, 2.195, 17.282], [10.801, 5.637, 16.521], [3.426, 2.541, 18.671], [1.561, 9.463, 20.461], [1.057, 3.647, 16.705], [7.401, 7.848, 19.887], [2.542, 4.182, 20.521]]}, "run_times": ["melt and quench of 2 cells with the learned potential PET-MAD, 64 runs (160 atoms): 1,852 to 6,949 s each on 4 vCPUs (AMD EPYC, Intel Xeon).", "r²SCAN relaxation, 125 runs (160 atoms): 99 to 931 s each on 16 vCPUs (AMD EPYC, Intel Xeon).", "HSE06 single point, 3 runs (160 atoms): 389 to 431 s each on 16 vCPUs (AMD EPYC)."]}